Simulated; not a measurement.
{"series": "Crystals of Cu with 2 ligands bound by 2 O", "what_changes": "the ligands, or the crystal's form", "about": "These values are gathered from the members' own records, and the series may have further members that aren't given here. A pair of members is compared in the methods that have both. The methods disagree on it if two put it in opposite orders, each by more than any stated margin, and it's otherwise too close to tell if one is within that margin. Signs are counted likewise. A percentage is null where the mean size is within the margin. Agreement between methods doesn't show that they're right.", "quantities": [{"quantity": "the static energy of sublimation, in kJ/mol", "methods_and_checks": ["Plane-wave PAW DFT in VASP 6.6.1, at 520 eV, without spin–orbit coupling. rev-vdW-DF2 relaxed the crystal, with its cell and in its starting symmetry unless a mode at Γ proved clearly unstable, and the free molecule. r²SCAN-D4, r²SCAN+rVV10 and, in all but the dearest crystals, PBE0-D4 are single points on those structures. The compound is taken to stay this crystal and to evaporate whole: melting, other crystal forms, the loss of a ligand and decomposition weren't calculated, so a value doesn't show that it can be sublimed. In a check against measurements, rev-vdW-DF2 met our marks for enthalpies and temperatures, but missed our mark for changes between like compounds. They're mostly halides, carbonyls, cyclopentadienyls and β-diketonates, with no amide or alkoxide. Some vibrations, single points and gases' shapes were redone after its first scores. On 69 measured crystals the enthalpy's mean error was 13% in rev-vdW-DF2, 13% in r²SCAN-D4, 19% in r²SCAN+rVV10 and 11% in PBE0-D4, with biases of +8%, +3%, +17% and +3%. Part of that is the measurements', as two of one compound differ by 13% on average, in the 39 that have several. In rev-vdW-DF2 the change between 92 like pairs was off by 14 kJ/mol (81% of its mean size), with the right sign in 40 of the 53 changes of 10 kJ/mol or more. On 29, the kelvins at which a measured pressure is reached were off by 8%, 12%, 8% and 12%, in that order of methods, and the pressures by a mean 1.0, 1.6, 1.0 and 1.7 powers of ten. For the 16 metal-organics, hypothetical packings included, log10 of the calculated pressure over the measured one averaged +1.2, +1.9, +0.1 and +2.4, and 9 M(acac)3's entropies of sublimation were 12 to 20% too high, which r²SCAN+rVV10's high enthalpies offset. Hypothetical packings were off by 24% in 25 enthalpies and 15% in 6 temperatures, in rev-vdW-DF2. The worst temperature, ZrBr4's, was off by -44%."], "members": [{"member": "Cu(acac)2 (acac is CC(=O)C=C(C)[O-]) in P2_1/c, COD 4316509", "note": "Free Cu(acac)2 has 1 mode under 15 cm⁻¹ in size. Unless it's only a group's turning, such a mode swings too far in the harmonic model, and each may overstate the pressure two to four times.", "rev-vdW-DF2": 129.0, "r²SCAN-D4": 129.5, "r²SCAN+rVV10": 141.9, "PBE0-D4": 126.2}, {"member": "Cu(tfac)2 (tfac is CC(=O)C=C([O-])C(F)(F)F) in P-1, COD 2104604", "note": "Free Cu(tfac)2 has 1 mode under 15 cm⁻¹ in size. Unless it's only a group's turning, such a mode swings too far in the harmonic model, and each may overstate the pressure two to four times.", "rev-vdW-DF2": 128.4, "r²SCAN-D4": 130.4, "r²SCAN+rVV10": 149.7, "PBE0-D4": 121.0}, {"member": "Cu(C10H11O2)2 (C10H11O2 is CC(C)c1cccc([O-])c(=O)c1) in P-1, COD 2013781", "note": "Free Cu(C10H11O2)2 has 1 mode under 15 cm⁻¹ in size. Unless it's only a group's turning, such a mode swings too far in the harmonic model, and each may overstate the pressure two to four times.", "rev-vdW-DF2": 171.0, "r²SCAN-D4": 167.8, "r²SCAN+rVV10": 184.7, "PBE0-D4": 165.8}, {"member": "Cu(C10H11O2)2 (C10H11O2 is CC(C)c1cccc([O-])c(=O)c1) in P2_1/c, COD 2013782", "rev-vdW-DF2": 174.0, "r²SCAN-D4": 169.8, "r²SCAN+rVV10": 186.9, "PBE0-D4": 167.2}, {"member": "Cu(thd)2 (thd is CC(C)(C)C(=O)C=C([O-])C(C)(C)C) in P2_1/c, COD 2004752", "note": "Free Cu(thd)2 has 2 modes under 15 cm⁻¹ in size. Unless it's only a group's turning, such a mode swings too far in the harmonic model, and each may overstate the pressure two to four times.", "rev-vdW-DF2": 148.9, "r²SCAN-D4": 135.2, "r²SCAN+rVV10": 154.8, "PBE0-D4": 127.7}, {"member": "Cu(hfac)2 (hfac is FC(F)(F)C(=O)C=C([O-])C(F)(F)F) in P-1, COD 4318916", "note": "Free Cu(hfac)2 has 3 modes under 15 cm⁻¹ in size. Unless it's only a group's turning, such a mode swings too far in the harmonic model, and each may overstate the pressure two to four times.", "rev-vdW-DF2": 112.7, "r²SCAN-D4": 120.4, "r²SCAN+rVV10": 144.7, "PBE0-D4": 104.2}, {"member": "Cu(C14H20O2)2 (C14H20O2 is CC(C)(C)C1=CC=C(C(C)(C)C)C(=O)C1=O) in P2_1/c, COD 4109815", "rev-vdW-DF2": 168.2, "r²SCAN-D4": 152.6, "r²SCAN+rVV10": 173.9, "PBE0-D4": 144.8}], "agreement": {"margin": 2.0, "all methods": {"on_each_member's_sign": {"agree": 7, "disagree": 0}, "on_each_pair's_order": {"agree": 17, "disagree": 2, "too_close_to_tell": 2}}, "r²SCAN-D4 against rev-vdW-DF2": {"on_each_member's_sign": {"agree": 7, "disagree": 0}, "on_each_pair's_order": {"agree": 19, "disagree": 0, "too_close_to_tell": 2}, "mean_difference": -3.79, "mean_absolute_difference_as_percent_of_the_mean_size": 4.5, "mean_absolute_difference_in_changes_between_members_as_percent_of_their_mean_size": 34.4}, "r²SCAN+rVV10 against rev-vdW-DF2": {"on_each_member's_sign": {"agree": 7, "disagree": 0}, "on_each_pair's_order": {"agree": 19, "disagree": 1, "too_close_to_tell": 1}, "mean_difference": 14.9, "mean_absolute_difference_as_percent_of_the_mean_size": 10.1, "mean_absolute_difference_in_changes_between_members_as_percent_of_their_mean_size": 35.8}, "PBE0-D4 against rev-vdW-DF2": {"on_each_member's_sign": {"agree": 7, "disagree": 0}, "on_each_pair's_order": {"agree": 18, "disagree": 0, "too_close_to_tell": 3}, "mean_difference": -10.8, "mean_absolute_difference_as_percent_of_the_mean_size": 7.3, "mean_absolute_difference_in_changes_between_members_as_percent_of_their_mean_size": 31.0}}}, {"quantity": "the temperature at which the crystal's vapour pressure is 133 Pa, in K", "methods_and_checks": ["Plane-wave PAW DFT in VASP 6.6.1, at 520 eV, without spin–orbit coupling. rev-vdW-DF2 relaxed the crystal, with its cell and in its starting symmetry unless a mode at Γ proved clearly unstable, and the free molecule. r²SCAN-D4, r²SCAN+rVV10 and, in all but the dearest crystals, PBE0-D4 are single points on those structures. The compound is taken to stay this crystal and to evaporate whole: melting, other crystal forms, the loss of a ligand and decomposition weren't calculated, so a value doesn't show that it can be sublimed. Every method shares rev-vdW-DF2's harmonic vibrations. The crystal has no thermal expansion or disorder, which overstates the entropy of sublimation and the pressure. The gas is ideal, with one conformer and any mirror image. Above its melting point the real pressure is the liquid's, which is lower. In a check against measurements, rev-vdW-DF2 met our marks for enthalpies and temperatures, but missed our mark for changes between like compounds. They're mostly halides, carbonyls, cyclopentadienyls and β-diketonates, with no amide or alkoxide. Some vibrations, single points and gases' shapes were redone after its first scores. On 69 measured crystals the enthalpy's mean error was 13% in rev-vdW-DF2, 13% in r²SCAN-D4, 19% in r²SCAN+rVV10 and 11% in PBE0-D4, with biases of +8%, +3%, +17% and +3%. Part of that is the measurements', as two of one compound differ by 13% on average, in the 39 that have several. In rev-vdW-DF2 the change between 92 like pairs was off by 14 kJ/mol (81% of its mean size), with the right sign in 40 of the 53 changes of 10 kJ/mol or more. On 29, the kelvins at which a measured pressure is reached were off by 8%, 12%, 8% and 12%, in that order of methods, and the pressures by a mean 1.0, 1.6, 1.0 and 1.7 powers of ten. For the 16 metal-organics, hypothetical packings included, log10 of the calculated pressure over the measured one averaged +1.2, +1.9, +0.1 and +2.4, and 9 M(acac)3's entropies of sublimation were 12 to 20% too high, which r²SCAN+rVV10's high enthalpies offset. Hypothetical packings were off by 24% in 25 enthalpies and 15% in 6 temperatures, in rev-vdW-DF2. The worst temperature, ZrBr4's, was off by -44%."], "members": [{"member": "Cu(acac)2 (acac is CC(=O)C=C(C)[O-]) in P2_1/c, COD 4316509", "note": "Free Cu(acac)2 has 1 mode under 15 cm⁻¹ in size. Unless it's only a group's turning, such a mode swings too far in the harmonic model, and each may overstate the pressure two to four times.", "rev-vdW-DF2": 430.0, "r²SCAN-D4": 432.0, "r²SCAN+rVV10": 475.0, "PBE0-D4": 420.0}, {"member": "Cu(tfac)2 (tfac is CC(=O)C=C([O-])C(F)(F)F) in P-1, COD 2104604", "note": "Free Cu(tfac)2 has 1 mode under 15 cm⁻¹ in size. Unless it's only a group's turning, such a mode swings too far in the harmonic model, and each may overstate the pressure two to four times.", "rev-vdW-DF2": 393.0, "r²SCAN-D4": 400.0, "r²SCAN+rVV10": 463.0, "PBE0-D4": 369.0}, {"member": "Cu(C10H11O2)2 (C10H11O2 is CC(C)c1cccc([O-])c(=O)c1) in P-1, COD 2013781", "note": "Free Cu(C10H11O2)2 has 1 mode under 15 cm⁻¹ in size. Unless it's only a group's turning, such a mode swings too far in the harmonic model, and each may overstate the pressure two to four times.", "rev-vdW-DF2": 520.0, "r²SCAN-D4": 510.0, "r²SCAN+rVV10": 564.0, "PBE0-D4": 504.0}, {"member": "Cu(thd)2 (thd is CC(C)(C)C(=O)C=C([O-])C(C)(C)C) in P2_1/c, COD 2004752", "note": "Free Cu(thd)2 has 2 modes under 15 cm⁻¹ in size. Unless it's only a group's turning, such a mode swings too far in the harmonic model, and each may overstate the pressure two to four times.", "rev-vdW-DF2": 450.0, "r²SCAN-D4": 407.0, "r²SCAN+rVV10": 469.0, "PBE0-D4": 384.0}, {"member": "Cu(hfac)2 (hfac is FC(F)(F)C(=O)C=C([O-])C(F)(F)F) in P-1, COD 4318916", "note": "Free Cu(hfac)2 has 3 modes under 15 cm⁻¹ in size. Unless it's only a group's turning, such a mode swings too far in the harmonic model, and each may overstate the pressure two to four times.", "rev-vdW-DF2": 333.0, "r²SCAN-D4": 357.0, "r²SCAN+rVV10": 434.0, "PBE0-D4": 306.0}], "agreement": {"margin": 5.0, "all methods": {"on_each_member's_sign": {"agree": 5, "disagree": 0}, "on_each_pair's_order": {"agree": 9, "disagree": 1}}, "r²SCAN-D4 against rev-vdW-DF2": {"on_each_member's_sign": {"agree": 5, "disagree": 0}, "on_each_pair's_order": {"agree": 9, "disagree": 1}, "mean_difference": -4.0, "mean_absolute_difference_as_percent_of_the_mean_size": 4.0, "mean_absolute_difference_in_changes_between_members_as_percent_of_their_mean_size": 35.0}, "r²SCAN+rVV10 against rev-vdW-DF2": {"on_each_member's_sign": {"agree": 5, "disagree": 0}, "on_each_pair's_order": {"agree": 9, "disagree": 1}, "mean_difference": 55.8, "mean_absolute_difference_as_percent_of_the_mean_size": 13.1, "mean_absolute_difference_in_changes_between_members_as_percent_of_their_mean_size": 44.1}, "PBE0-D4 against rev-vdW-DF2": {"on_each_member's_sign": {"agree": 5, "disagree": 0}, "on_each_pair's_order": {"agree": 9, "disagree": 1}, "mean_difference": -28.6, "mean_absolute_difference_as_percent_of_the_mean_size": 6.7, "mean_absolute_difference_in_changes_between_members_as_percent_of_their_mean_size": 28.5}}}]}